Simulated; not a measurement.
{"material": "amorphous Nb₀.₉Si₀.₁O₂.₄₅ on monolayer MoS₂", "family": "amorphous insulators on monolayer channels", "design": {"channel": "MoS2", "host": "Nb", "guest": "Si", "share": 0.1, "nitrogen": 0}, "what": "one periodic stack of amorphous Nb₀.₉Si₀.₁O₂.₄₅ and monolayer MoS₂, with two interfaces", "formula": "Mo12Nb28H8O80S24Si3", "method": "A stack is periodic, with one perfect trigonal prismatic sheet of 12 formula units between the two faces of a film of the insulator. The film was melted and quenched alone by the learned potential PET-MAD, with every mass set to 25 u, and four hydrogens on each face, which extra anions balance (two H₂O in an oxide). Restraints kept it within 21 Å, the anions apart, and each hydrogen on an anion near its face. That potential, with D3's dispersion, laid the sheet on the film and set the stack's height. Then r²SCAN+rVV10 relaxed its atoms for up to about eight steps at Γ, and r²SCAN at one other k-point lined up the sheet and the film's middle by the potentials at their atoms. The insulator's edges are medians over 6 cells of the glass alone, which PET-MAD quenched and r²SCAN relaxed. They are from PBE0 with 1/ε∞ of exact exchange, in one snapshot of PET-MAD's zero-point and 300 K vibrations. The sheet is cut from the 2H crystal, as r²SCAN+rVV10 relaxes that. Its edges are the free sheet's in HSE06, each moved as spin–orbit coupling moves r²SCAN's. The code is our DFT code, but for the crystal, the spin–orbit shifts and the glass's ε∞, which are VASP's.", "check_against_measurements": {"summary": "This method failed its check, against 20 barriers for holes by photoemission on MoS₂ and WS₂ of one or more layers. A change of insulator was 1.31 eV off (root mean square), where 0.5 was allowed and predicting no change gives 1.28. The values were 1.0 eV off, and the worst, one each of TiO₂ and ZnO, 2.5 eV. Three changes of channel on silica were 0.95 eV off, against 0.57. Six conduction edges by internal photoemission were from 0.4 eV too low to 1.4 eV too high. These figures are from before hydrogen was tethered to the anions in the melt. The channel's gap, which the barrier for electrons subtracts, is unchecked, as are the density, the permittivity and the bonds.", "properties": {}}, "caveats": ["The barriers rest on the dipoles of the film's faces, which the potential and the assumed amount of hydrogen set, and the standard errors leave that out. The potential feels no long-range field, and nothing keeps a film unpolarised. So a stack's barriers are for the film's middle, between faces whose own can differ by 2 eV. An insulator that is grown on a sheet may meet it quite differently, and its screening of the sheet's gap isn't included.", "A stack has a gap if r²SCAN gives it over 0.3 eV at its one k-point. The others are averaged in, and the mean is unsound if they are the majority.", "By our own rule, a cell is partly crystallised if its cations' strongest Bragg peak is over half a perfect crystal's. Glassy ones have 0.15 to 0.4 of it, and some lie between.", "The hybrid's gaps of these glasses can miss those of real films by about 2 eV either way. Silica's is 9.9 eV against a measured 8.9 (Afanas'ev and Stesmans, 2000).", "The quick quench leaves defects in some films, such as molecules of water, or silicon with under four anions."], "this_stack": {"electron_barrier_ev": 0.288, "hole_barrier_ev": 2.843, "r2scan_gap_at_one_k_point_ev": 1.82}, "mean_of_all_stacks": {"electron_barrier_ev": 0.365, "hole_barrier_ev": 2.767, "percent_with_a_gap": 100.0}, "partly_crystallised": false, "strongest_bragg_peak_of_the_cations": 0.357, "closest_pair_across_without_hydrogen": {"atoms": "S–O", "angstrom": 2.96}, "hydrogens_on_no_anion": 0, "oxygens_with_two_or_more_hydrogens": 1, "silicons_with_under_four_anions": 0, "quench_ps": 15.0, "structure_from_learned_potential": {"lattice_angstrom": [[11.0, 0.0, 0.0], [-5.5, 9.526, 0.0], [0.0, 0.0, 26.704]], "sites_fractional": [["Mo", 0.1516, 0.6426, 0.0512], ["S", 0.8177, 0.3074, 0.9928], ["S", 0.8181, 0.3094, 0.1093], ["Mo", 0.318, 0.975, 0.0513], ["S", 0.9858, 0.6426, 0.9926], ["S", 0.9839, 0.6416, 0.109], ["Mo", 0.1495, 0.1412, 0.0513], ["S", 0.8177, 0.8096, 0.993], ["S", 0.818, 0.8097, 0.1091], ["Mo", 0.3179, 0.4766, 0.0516], ["S", 0.9838, 0.1422, 0.9931], ["S", 0.9838, 0.1427, 0.1096], ["Mo", 0.4847, 0.8098, 0.0518], ["S", 0.1516, 0.4758, 0.9931], ["S", 0.1508, 0.4761, 0.1095], ["Mo", 0.4846, 0.3077, 0.0509], ["S", 0.1516, 0.9756, 0.993], ["S", 0.1502, 0.9749, 0.1091], ["Mo", 0.6511, 0.6422, 0.0511], ["S", 0.3168, 0.3083, 0.9939], ["S", 0.3178, 0.3089, 0.1092], ["Mo", 0.8174, 0.9763, 0.0513], ["S", 0.4847, 0.6442, 0.9934], ["S", 0.4853, 0.6428, 0.1098], ["Mo", 0.6511, 0.1415, 0.0514], ["S", 0.3186, 0.8092, 0.9933], ["S", 0.3174, 0.8088, 0.1097], ["Mo", 0.8183, 0.4749, 0.0505], ["S", 0.4847, 0.1411, 0.9931], ["S", 0.4848, 0.1423, 0.1095], ["Mo", 0.9844, 0.8084, 0.0509], ["S", 0.6511, 0.4755, 0.9925], ["S", 0.6511, 0.474, 0.1083], ["Mo", 0.9844, 0.3088, 0.0512], ["S", 0.6506, 0.9754, 0.9932], ["S", 0.6516, 0.9761, 0.11], ["O", 0.6588, 0.0994, 0.4026], ["Nb", 0.0155, 0.1792, 0.7937], ["O", 0.5751, 0.466, 0.7219], ["O", 0.7378, 0.0725, 0.5054], ["O", 0.252, 0.0689, 0.3193], ["O", 0.0157, 0.3694, 0.7538], ["O", 0.0988, 0.1341, 0.3775], ["O", 0.6383, 0.1664, 0.7444], ["O", 0.6475, 0.6995, 0.2916], ["O", 0.8624, 0.0152, 0.5898], ["O", 0.5087, 0.9511, 0.3263], ["Nb", 0.996, 0.799, 0.4923], ["O", 0.7938, 0.4348, 0.7709], ["Nb", 0.1638, 0.6251, 0.5432], ["O", 0.8359, 0.5743, 0.6452], ["O", 0.3589, 0.3599, 0.5183], ["O", 0.7713, 0.9491, 0.3312], ["Nb", 0.369, 0.2459, 0.2688], ["Nb", 0.8064, 0.5201, 0.5811], ["O", 0.56, 0.8703, 0.7654], ["O", 0.4753, 0.3772, 0.2209], ["O", 0.4143, 0.9037, 0.6748], ["O", 0.1501, 0.7763, 0.5118], ["Nb", 0.5961, 0.3219, 0.7555], ["O", 0.797, 0.7414, 0.3872], ["Nb", 0.8933, 0.0052, 0.6624], ["O", 0.3713, 0.2323, 0.4113], ["O", 0.2237, 0.4858, 0.5564], ["O", 0.9933, 0.534, 0.3832], ["O", 0.7278, 0.4459, 0.3817], ["O", 0.1359, 0.9799, 0.4588], ["O", 0.3912, 0.6046, 0.7108], ["O", 0.0208, 0.0433, 0.8246], ["O", 0.4994, 0.2293, 0.5115], ["O", 0.0775, 0.837, 0.3693], ["O", 0.4263, 0.464, 0.8912], ["O", 0.7197, 0.2362, 0.324], ["O", 0.1359, 0.7911, 0.6275], ["Nb", 0.2115, 0.3868, 0.4987], ["O", 0.266, 0.1616, 0.8645], ["O", 0.3435, 0.9748, 0.3864], ["O", 0.3344, 0.3365, 0.6594], ["O", 0.1833, 0.4677, 0.339], ["O", 0.9604, 0.2861, 0.3875], ["O", 0.4228, 0.7107, 0.8516], ["O", 0.0499, 0.2101, 0.5041], ["O", 0.2631, 0.0921, 0.2208], ["O", 0.8696, 0.6464, 0.3021], ["Nb", 0.0126, 0.7682, 0.677], ["O", 0.2384, 0.2748, 0.756], ["O", 0.4802, 0.1039, 0.2677], ["O", 0.1331, 0.9494, 0.7046], ["Nb", 0.3981, 0.686, 0.781], ["Nb", 0.5389, 0.4112, 0.3885], ["O", 0.8788, 0.8954, 0.4924], ["O", 0.5775, 0.8196, 0.4114], ["O", 0.3067, 0.724, 0.4001], ["Nb", 0.3319, 0.3402, 0.8371], ["O", 0.2541, 0.4301, 0.4298], ["O", 0.4965, 0.3222, 0.3235], ["Nb", 0.3893, 0.4377, 0.7189], ["O", 0.2386, 0.2943, 0.2909], ["Nb", 0.2628, 0.135, 0.6756], ["Nb", 0.8002, 0.7261, 0.2515], ["O", 0.7272, 0.0215, 0.6761], ["Si", 0.6142, 0.0976, 0.2937], ["Nb", 0.3272, 0.9474, 0.3099], ["O", 0.2195, 0.6505, 0.7776], ["Si", 0.5172, 0.385, 0.5125], ["O", 0.1335, 0.5274, 0.4772], ["O", 0.7102, 0.6091, 0.2032], ["O", 0.5015, 0.3175, 0.8114], ["O", 0.0053, 0.5214, 0.8462], ["O", 0.8233, 0.1298, 0.8059], ["O", 0.0819, 0.1284, 0.6541], ["O", 0.6983, 0.0527, 0.2545], ["Nb", 0.2164, 0.0579, 0.3976], ["O", 0.6204, 0.4746, 0.5582], ["Nb", 0.3585, 0.9165, 0.6166], ["O", 0.8508, 0.9236, 0.2394], ["Nb", 0.0866, 0.2668, 0.3367], ["Nb", 0.9254, 0.6649, 0.3698], ["O", 0.4223, 0.1905, 0.716], ["O", 0.8687, 0.8269, 0.6675], ["O", 0.5746, 0.46, 0.4593], ["Nb", 0.8814, 0.0462, 0.5224], ["O", 0.3071, 0.0688, 0.62], ["Nb", 0.6239, 0.1628, 0.5256], ["O", 0.0123, 0.788, 0.2228], ["Nb", 0.6594, 0.7642, 0.3609], ["Nb", 0.1735, 0.5446, 0.4018], ["O", 0.4175, 0.5197, 0.7939], ["Si", 0.8183, 0.021, 0.2759], ["Nb", 0.7083, 0.0461, 0.7463], ["O", 0.9168, 0.6626, 0.4477], ["O", 0.5162, 0.559, 0.371], ["O", 0.9147, 0.065, 0.7327], ["O", 0.9566, 0.1754, 0.2856], ["O", 0.5285, 0.0425, 0.5786], ["O", 0.7571, 0.3002, 0.4609], ["O", 0.3248, 0.752, 0.5788], ["O", 0.1544, 0.3262, 0.84], ["O", 0.9934, 0.5319, 0.5732], ["Nb", 0.492, 0.9371, 0.4145], ["O", 0.4788, 0.983, 0.4776], ["O", 0.0162, 0.658, 0.7277], ["O", 0.2115, 0.7945, 0.2778], ["O", 0.8919, 0.7017, 0.5506], ["O", 0.7403, 0.3167, 0.5656], ["Nb", 0.7937, 0.3007, 0.3945], ["Nb", 0.9965, 0.5114, 0.7752], ["H", 0.3173, 0.0931, 0.1923], ["H", 0.5631, 0.466, 0.2126], ["H", 0.0646, 0.8701, 0.202], ["H", 0.0836, 0.7819, 0.2446], ["H", 0.0826, 0.5252, 0.8644], ["H", 0.4147, 0.4284, 0.9251], ["H", 0.1667, 0.089, 0.8585], ["H", 0.4448, 0.6564, 0.8746]]}, "structure_after_r2scan": {"lattice_angstrom": [[11.0, 0.0, 0.0], [-5.5, 9.526, 0.0], [0.0, 0.0, 26.704]], "sites_fractional": [["Mo", 0.1095, 0.6204, 0.0522], ["S", 0.7762, 0.2864, 0.9937], ["S", 0.7766, 0.2867, 0.1107], ["Mo", 0.2759, 0.9532, 0.0519], ["S", 0.9429, 0.6195, 0.9935], ["S", 0.9426, 0.6202, 0.1107], ["Mo", 0.1089, 0.1198, 0.0516], ["S", 0.7756, 0.7864, 0.9933], ["S", 0.7766, 0.7879, 0.11], ["Mo", 0.2765, 0.4542, 0.0524], ["S", 0.9425, 0.1204, 0.9932], ["S", 0.943, 0.1199, 0.1105], ["Mo", 0.4429, 0.7872, 0.0525], ["S", 0.1099, 0.454, 0.9937], ["S", 0.1095, 0.4536, 0.1107], ["Mo", 0.4428, 0.2863, 0.0519], ["S", 0.1092, 0.9529, 0.9932], ["S", 0.1085, 0.9531, 0.1098], ["Mo", 0.6096, 0.6201, 0.0522], ["S", 0.2762, 0.2874, 0.9939], ["S", 0.2757, 0.2862, 0.1105], ["Mo", 0.7762, 0.9538, 0.0518], ["S", 0.4431, 0.6214, 0.994], ["S", 0.4434, 0.6204, 0.111], ["Mo", 0.6096, 0.12, 0.0523], ["S", 0.2764, 0.7866, 0.9937], ["S", 0.2759, 0.7872, 0.1109], ["Mo", 0.7764, 0.4531, 0.0521], ["S", 0.4431, 0.1198, 0.9935], ["S", 0.4422, 0.1199, 0.1107], ["Mo", 0.9424, 0.7862, 0.0517], ["S", 0.6103, 0.4534, 0.9937], ["S", 0.6088, 0.4521, 0.1101], ["Mo", 0.9431, 0.2867, 0.0521], ["S", 0.6089, 0.9534, 0.9936], ["S", 0.6103, 0.9538, 0.1108], ["O", 0.6821, 0.1004, 0.4024], ["Nb", 0.0302, 0.1723, 0.7955], ["O", 0.605, 0.4674, 0.7239], ["O", 0.7695, 0.1114, 0.5104], ["O", 0.2418, 0.0485, 0.3236], ["O", 0.0404, 0.3672, 0.7563], ["O", 0.112, 0.1519, 0.3742], ["O", 0.6653, 0.1665, 0.7442], ["O", 0.6481, 0.7066, 0.2924], ["O", 0.915, 0.0512, 0.5887], ["O", 0.5051, 0.9486, 0.3308], ["Nb", 0.0007, 0.8171, 0.4896], ["O", 0.8206, 0.4335, 0.772], ["Nb", 0.1837, 0.6565, 0.5366], ["O", 0.8623, 0.5866, 0.6439], ["O", 0.3879, 0.4113, 0.514], ["O", 0.7699, 0.9592, 0.3298], ["Nb", 0.363, 0.2201, 0.2728], ["Nb", 0.8228, 0.5402, 0.5787], ["O", 0.5837, 0.8669, 0.7672], ["O", 0.4906, 0.3522, 0.2293], ["O", 0.4352, 0.9038, 0.6742], ["O", 0.161, 0.8098, 0.5123], ["Nb", 0.6237, 0.3232, 0.7573], ["O", 0.8189, 0.7678, 0.3835], ["Nb", 0.9198, 0.0145, 0.6612], ["O", 0.3746, 0.2683, 0.4235], ["O", 0.2058, 0.4891, 0.5509], ["O", 0.9921, 0.5289, 0.3835], ["O", 0.7384, 0.4615, 0.3764], ["O", 0.1371, 0.9893, 0.4503], ["O", 0.4172, 0.6048, 0.7126], ["O", 0.0371, 0.0335, 0.8236], ["O", 0.5069, 0.2498, 0.5146], ["O", 0.105, 0.8073, 0.3604], ["O", 0.4366, 0.4467, 0.8935], ["O", 0.6987, 0.2353, 0.3263], ["O", 0.1571, 0.791, 0.6276], ["Nb", 0.2322, 0.4187, 0.492], ["O", 0.2851, 0.1471, 0.8588], ["O", 0.3732, 0.0168, 0.3964], ["O", 0.3659, 0.338, 0.6611], ["O", 0.1801, 0.4784, 0.3298], ["O", 0.9606, 0.2862, 0.3813], ["O", 0.441, 0.6983, 0.853], ["O", 0.0802, 0.2356, 0.4963], ["O", 0.2348, 0.0827, 0.2225], ["O", 0.8701, 0.6545, 0.3006], ["Nb", 0.0345, 0.767, 0.6776], ["O", 0.2665, 0.2679, 0.7549], ["O", 0.4542, 0.0876, 0.274], ["O", 0.1551, 0.9455, 0.7077], ["Nb", 0.4219, 0.6826, 0.7824], ["Nb", 0.5493, 0.424, 0.3901], ["O", 0.8925, 0.9217, 0.4911], ["O", 0.5713, 0.8156, 0.4113], ["O", 0.3061, 0.753, 0.3779], ["Nb", 0.3536, 0.3307, 0.8368], ["O", 0.2481, 0.4434, 0.419], ["O", 0.4729, 0.3009, 0.334], ["Nb", 0.4177, 0.4382, 0.72], ["O", 0.2429, 0.2887, 0.2903], ["Nb", 0.2835, 0.135, 0.6828], ["Nb", 0.8001, 0.7361, 0.2504], ["O", 0.7475, 0.0192, 0.6756], ["Si", 0.595, 0.0929, 0.2964], ["Nb", 0.2996, 0.9026, 0.3219], ["O", 0.244, 0.648, 0.7784], ["Si", 0.5364, 0.4104, 0.5122], ["O", 0.1941, 0.5898, 0.4694], ["O", 0.7135, 0.6092, 0.2051], ["O", 0.5309, 0.3191, 0.8136], ["O", 0.029, 0.5221, 0.8473], ["O", 0.8408, 0.125, 0.808], ["O", 0.1099, 0.1383, 0.6614], ["O", 0.6868, 0.0607, 0.2562], ["Nb", 0.2479, 0.0953, 0.3985], ["O", 0.636, 0.4984, 0.5588], ["Nb", 0.378, 0.9243, 0.6172], ["O", 0.8335, 0.928, 0.2363], ["Nb", 0.0897, 0.2724, 0.3322], ["Nb", 0.924, 0.667, 0.3679], ["O", 0.4503, 0.1915, 0.7194], ["O", 0.899, 0.8385, 0.6658], ["O", 0.6065, 0.4799, 0.4591], ["Nb", 0.9122, 0.0798, 0.5214], ["O", 0.3227, 0.0699, 0.6249], ["Nb", 0.6306, 0.1777, 0.5263], ["O", 0.018, 0.8331, 0.2268], ["Nb", 0.6676, 0.7771, 0.3601], ["Nb", 0.1841, 0.5651, 0.3906], ["O", 0.4378, 0.5117, 0.7946], ["Si", 0.8105, 0.0296, 0.2737], ["Nb", 0.7302, 0.043, 0.7464], ["O", 0.9283, 0.6773, 0.4452], ["O", 0.5281, 0.5701, 0.3717], ["O", 0.9326, 0.0677, 0.7332], ["O", 0.955, 0.1801, 0.282], ["O", 0.5469, 0.0611, 0.5806], ["O", 0.7545, 0.3086, 0.4552], ["O", 0.3478, 0.7702, 0.5723], ["O", 0.1753, 0.3154, 0.8399], ["O", 0.0024, 0.5567, 0.5597], ["Nb", 0.5118, 0.9549, 0.4154], ["O", 0.5049, 0.0014, 0.4804], ["O", 0.0394, 0.6532, 0.7271], ["O", 0.225, 0.7934, 0.2708], ["O", 0.9004, 0.7241, 0.5485], ["O", 0.7534, 0.3385, 0.5629], ["Nb", 0.8016, 0.3111, 0.3906], ["Nb", 0.0225, 0.511, 0.7766], ["H", 0.2803, 0.0758, 0.1925], ["H", 0.5724, 0.4414, 0.2184], ["H", 0.0894, 0.937, 0.2233], ["H", 0.0734, 0.7923, 0.2394], ["H", 0.0995, 0.5181, 0.8675], ["H", 0.4096, 0.4067, 0.9268], ["H", 0.1848, 0.0754, 0.8527], ["H", 0.4581, 0.6402, 0.876]]}, "definitions": "The barrier for holes is the channel's valence edge less the insulator's, and that for electrons is the insulator's conduction edge less the channel's. By our own rule, the glass's valence edge passes over one filled level for every 20 anions, which in oxides usually puts it 0.2 to 0.7 eV under the highest, and with nitrogen can put it further. Its conduction edge passes over up to as many empty levels that are spread over fewer than ten atoms.", "run_times": ["r²SCAN and HSE06 on the channel in our DFT code, 2 runs (3 to 12 atoms): 8 to 30 s each on 16 vCPUs (AMD EPYC, Intel Xeon).", "melt, quench and vibrations of the glass with PET-MAD, 6 runs (100 atoms): 766 to 1,734 s each on 4 vCPUs (AMD EPYC, Intel Xeon).", "r²SCAN relaxation of the glass in our DFT code, 6 runs (100 atoms): 225 to 1,044 s each on 16 vCPUs (AMD EPYC, Intel Xeon).", "levels of the glass in our DFT code, once with HSE06 and twice with dielectric-dependent PBE0, 6 runs (100 atoms): 267 to 774 s each on 16 vCPUs (AMD EPYC, Intel Xeon).", "melt and quench of the film with PET-MAD, 16 runs (119 atoms): 1,344 to 2,400 s each on 4 vCPUs (AMD EPYC).", "relaxation of the sheet on the film with PET-MAD and D3, 16 runs (155 atoms): 226 to 376 s each on 4 vCPUs (AMD EPYC, Intel Xeon).", "r²SCAN+rVV10 relaxation of the stack in our DFT code, 16 runs (155 atoms): 56 to 129 s each on 16 vCPUs (AMD EPYC, Intel Xeon)."]}